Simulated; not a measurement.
{"formula": "Ag9Au2Zn", "space_group": "P4/mmm", "property": "relaxed structure and formation energy", "method": {"name": "r²SCAN", "program": "dft", "known_error": "On alloys and other crystals with few anions or none in our tests, it missed measured formation enthalpies by 0.05 eV per atom and volumes by 1.5% on average. Its competing phases and elements may have used any of our builds. Put on one zero, their energies agreed within 0.13 meV per atom in nine of ten, but about one magnetic run in fifty ended in another state."}, "notes": ["A learned potential took the relaxation's first steps, and DFT finished it. No distortion of lower symmetry was looked for, except any that an order of spins or orbitals brings, so the crystal may be unstable against one.", "The values with spin–orbit coupling rest on a further run, with no atom moved. All the others leave it out.", "The hull is built from a list of measured and predicted phases of these elements, in the same method. Most of those were relaxed by a learned potential and then loosely by DFT, which in a few left the potential's cell as it was.", "In our tests the cohesive energies of 22 transition metals missed by 0.4 eV per atom on average, and a compound carries its elements' errors in proportion.", "The states at the Fermi level are averaged over about 0.1 eV.", "A label such as Ag1 counts that element's sites, in the structure's order.", "The formation energy is relative to fcc Ag, fcc Au and hcp Zn.", "Our list of phases has no other structure of this formula, so none was compared."], "values": {"formation_energy_eV_per_atom": -0.042, "energy_above_hull_meV_per_atom": 22, "cohesive_energy_eV_per_atom": 2.89, "band_gap_eV": 0.0, "states_at_fermi_level_per_eV_per_atom": 0.26, "unenhanced_sommerfeld_coefficient_mJ_per_K2_per_mol_of_atoms": 0.61, "density_g_per_cm3": 11.61, "volume_Å3_per_atom": 17.04, "magnetic_order": "none", "formation_energy_with_spin_orbit_eV_per_atom": -0.041, "band_gap_with_spin_orbit_eV": 0.0, "states_at_fermi_level_with_spin_orbit_per_eV_per_atom": 0.26, "dimensions_of_bonding": 3, "is_polar": false, "nearest_neighbours_Å": {"Ag–Ag": 2.84, "Ag–Zn": 2.84, "Ag–Au": 2.9}, "neighbours": {"Ag1": "8 Ag at 2.84 Å and 4 Zn at 2.90 Å [cuboctahedron]", "Ag2": "8 Ag (4 at 2.90 and 4 at 2.91 Å) and 4 Au at 2.90 Å [cuboctahedron]", "Ag3": "4 Au at 2.90 Å and 8 Ag at 2.91 Å [cuboctahedron]", "Ag4": "8 Ag (2 at 2.84, 4 at 2.90 and 2 at 2.91 Å), 2 Zn at 2.84 Å and 2 Au at 2.91 Å [cuboctahedron]", "Au": "12 Ag (8 at 2.90 and 4 at 2.91 Å) [cuboctahedron]", "Zn": "12 Ag (8 at 2.84 and 4 at 2.90 Å) [cuboctahedron]"}, "lowest_mixture_of_other_formulas": [{"formula": "Ag8Au", "space_group": "I4/mmm", "share_of_atoms": 0.75, "formation_energy_eV_per_atom": -0.03, "structure_is_from": "Alexandria"}, {"formula": "AgAuZn", "space_group": "P6_3/mmc", "share_of_atoms": 0.25, "formation_energy_eV_per_atom": -0.169, "structure_is_by_analogy": true}], "energy_above_that_mixture_meV_per_atom": 22}, "structure": {"cell": {"a": 4.101, "c": 12.161}, "sites": [["Ag", "1a", 0, 0, 0], ["Ag", "2e", 0, 0.5, 0.5], ["Ag", "2g", 0, 0, 0.3306], ["Ag", "4i", 0, 0.5, 0.1614], ["Au", "2h", 0.5, 0.5, 0.3312], ["Zn", "1c", 0.5, 0.5, 0]], "relaxed_in": "r²SCAN", "before_relaxation": {"source": "a calculated one from the Alexandria database", "space_group": "P4/mmm", "cell": {"a": 4.119, "c": 12.474}, "sites": [["Ag", "1a", 0, 0, 0], ["Ag", "2e", 0, 0.5, 0.5], ["Ag", "2g", 0, 0, 0.3309], ["Ag", "4i", 0, 0.5, 0.1625], ["Au", "2h", 0.5, 0.5, 0.3323], ["Zn", "1c", 0.5, 0.5, 0]]}}, "notes_on_the_results": {"notes": ["The relaxed crystal is itself among the listed phases, one from Alexandria.", "No lower state came from starting with parallel spins."]}, "run_times": {"relaxation_and_ground_state": ["The learned potential PET-MAD, first guess at the structure, which DFT may not use (12 atoms): 11 s on 4 vCPUs (Intel Xeon).", "r²SCAN single point, 5 runs (12 atoms): from 10 s (50 k-points, spin-polarised) to 38 s (432 k-points) on 4 vCPUs, summing to 2.0 min.", "r²SCAN relaxation, 2 runs (12 atoms): 5 s (243 k-points, 5 steps) and 9 s (432 k-points, 4 steps) on 16 vCPUs (AMD EPYC).", "r²SCAN single point with band energies (12 atoms, 256 k-points, bands at 130 k-points): 9 s on 16 vCPUs (AMD EPYC).", "r²SCAN single point with density of states (12 atoms, 147 k-points, 1,176-point k-mesh for the density of states): 16 s on 16 vCPUs (AMD EPYC).", "r²SCAN+SOC single point with density of states (12 atoms, 147 k-points, 1,176-point k-mesh for the density of states): 30 s on 16 vCPUs (AMD EPYC).", "Together these used 27 vCPU-minutes."]}}